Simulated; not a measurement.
{"formula": "YCrF5", "space_group": "P2_1/c", "property": "orbital make-up of the electronic states", "method": {"name": "r²SCAN+U (U = 1 eV on Cr), with Löwdin's projections of the states", "program": "our DFT code", "known_error": "In our tests on eleven compounds of Cr to Ni, VASP's U, which acts on other orbitals than our DFT code's, gave the d states 1 to 9 points more of the valence edge, in one made the lowest empty state another band's, and moved the d states' centre up by up to 0.4 eV and the anion's p down by up to 0.6 in the five where those were compared, while another choice of orbitals often changes a share by 10 to 60% of itself."}, "notes": ["Our DFT code projects the states on free atoms' orbitals, made orthogonal by Löwdin's method, and our own script averages over energy, so counts and shares are approximate.", "A shell's centre is the mean energy of the middle 80% of its filled states, over all its element's atoms, and its marks are the means around their 10% and 90% points. Its count includes its share of the bonds, so a formally empty shell has one too.", "What a shell has below the lowest energy that is counted, as in the 2s bands of N, O and F, is left out, so its count can be short.", "Energies are from the valence-band top, and states are counted down to −12 eV. A shell may have gaps between its marks, so its centre is a mean and needn't be a level. Weight in a distant band can pull a mark far out, and the centre too.", "The U lowers the filled states of the shell that it acts on and raises the empty ones, so these figures depend on its size.", "The shares of the highest filled and the lowest empty state are means over any states that are degenerate with them. Those within 0.3 eV can differ, since a flatter band nearby can outweigh that state.", "The rest of the states lies in shells that aren't named, such as most elements' outer s, or in no orbital, as between the atoms. Most metals' empty p shells aren't projected on, so their neighbours' counts and shares take in part of that weight.", "The d shell of Y is wide enough to take in part of the neighbours' states, so its weight in the filled states can be too high.", "The remaining notes are on the crystal's structure and ground state.", "In our tests on five chlorides and bromides, the gap in r²SCAN with a U was up to 1.5 eV too narrow. We have tested no fluoride, whose gap may be several eV too narrow.", "r²SCAN+U can choose the wrong magnetic order, or give one to a crystal that really has none."], "caution": "The crystal's structure or ground state is in some doubt; see the notes after the results.", "values": {"filled_shells": {"Y 4d": {"electrons_per_atom": 0.9, "centre_eV": -5.95, "lower_mark_eV": -6.8, "upper_mark_eV": -4.8}, "Cr 3d": {"electrons_per_atom": 4.3, "centre_eV": -1.14, "lower_mark_eV": -5.8, "upper_mark_eV": -0.1}, "F 2p": {"electrons_per_atom": 5.6, "centre_eV": -5.35, "lower_mark_eV": -6.5, "upper_mark_eV": -4.5}}, "shares_within_0.3_eV_of_the_valence_band_top_percent": {"Cr 3d": 83, "F 2p": 8, "the rest": 9}, "shares_within_0.3_eV_of_the_conduction_band_bottom_percent": {"Cr 3d": 77, "F 2p": 12, "Y 4d": 3, "the rest": 8}, "shares_of_the_highest_filled_state_percent": {"Cr 3d": 84, "F 2p": 7, "the rest": 9}, "shares_of_the_lowest_empty_state_percent": {"Cr 3d": 77, "F 2p": 9, "Y 4d": 6, "the rest": 8}, "other_spins_edge_below_the_valence_band_top_eV": 4.11, "other_spins_edge_above_the_conduction_band_bottom_eV": 0.18, "top_and_bottom_have_opposite_spins": false}, "structure": {"cell": {"a": 5.675, "b": 10.336, "c": 8.46, "beta": 105.04}, "sites": [["Y", "4e", 0.0722, 0.2406, 0.3591], ["Cr", "4e", 0.4948, 0.5043, 0.7056], ["F", "4e", 0.1072, 0.2023, 0.6166], ["F", "4e", 0.2079, 0.6001, 0.2343], ["F", "4e", 0.2072, 0.6159, 0.6515], ["F", "4e", 0.35, 0.0989, 0.3503], ["F", "4e", 0.3565, 0.1096, 0.9416]], "relaxed_in": "r²SCAN+U (U = 1 eV on Cr)", "starting_structure": "a calculated one from the Alexandria database"}, "ground_state": {"method": "r²SCAN+U", "program": "our DFT code", "energy_above_hull_meV_per_atom": 94, "magnetic_order": "ferromagnetic", "kind_of_order_is_decided_in_this_method": false}, "notes_on_the_results": {"notes": ["The remaining notes are on the crystal's structure and ground state.", "The lowest calculated mixture of competing phases rests on the fitted energy of Cr, with which that metal's compounds are usually off by 0.1 eV for each of its atoms, and seldom by over 0.3. Alloys and other metal-rich compounds of Cr are left out in r²SCAN+U, and one of them might lower the mixture.", "The magnetic order is undecided, since the lowest states are too close to rank with confidence.", "The gap depends on the order: in r²SCAN+U and on the same k-points, another state, with opposed spins and no net moment, has a gap that is 0.15 eV wider.", "The electrons with a U may settle in several states, and this is the lowest that a search found in this cell."]}, "run_times": {"this_property": ["Our DFT code, r²SCAN+U single point with density of states (28 atoms, 45 k-points, 420-point k-mesh for the density of states, spin-polarised): 2.5 min on 16 vCPUs (AMD EPYC)."]}}